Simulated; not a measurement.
{"formula": "KNaCuSi4O10", "space_group": "P-1", "property": "Bader charges", "method": {"name": "r²SCAN+U (U = 3 eV on Cu), with Bader's analysis of the density", "program": "our DFT code", "known_error": "In our tests on over 100 crystals, our DFT code's and VASP's mean charges of an element differed by 0.01 e in the median, and by about 0.3 e at most, in perchlorates, where our DFT code's match a calculation with all the electrons."}, "notes": ["Sites are numbered by element in the order of the structure's list, and are given only where an element's atoms differ by 0.05 e or more.", "A Bader charge is not an oxidation state: in a salt it's usually smaller, and in an alloy it also counts how the atoms share the space.", "Our own script averages the atoms' charges, and gives any maximum of the density on a bond between two like atoms of a non-metal or metalloid to those atoms.", "The remaining notes are on the crystal's structure and ground state.", "In our tests on ten oxides and oxychlorides of divalent Cu, the gap in r²SCAN with a U missed measured ones by 0.4 eV on average, and was from 1.0 too narrow to 0.4 too wide.", "r²SCAN+U can choose the wrong magnetic order, or give one to a crystal that really has none."], "caution": "The crystal's structure or ground state is in some doubt; see the notes after the results.", "structure": {"cell": {"a": 6.98, "b": 7.96, "c": 9.772, "alpha": 105.39, "beta": 99.19, "gamma": 114.21}, "sites": [["K", "2i", 0.1761, 0.2946, 0.4974], ["Na", "2i", 0.1629, 0.6251, 0.908], ["Cu", "2i", 0.3353, 0.3743, 0.0869], ["Si", "2i", 0.0623, 0.8542, 0.2229], ["Si", "2i", 0.3072, 0.6748, 0.3592], ["Si", "2i", 0.3483, 0.1153, 0.778], ["Si", "2i", 0.4615, 0.7843, 0.7121], ["O", "2i", 0.0546, 0.3039, 0.942], ["O", "2i", 0.0947, 0.0658, 0.7066], ["O", "2i", 0.1285, 0.7569, 0.339], ["O", "2i", 0.2116, 0.4559, 0.2447], ["O", "2i", 0.2804, 0.0551, 0.2441], ["O", "2i", 0.3323, 0.9036, 0.7777], ["O", "2i", 0.3579, 0.6835, 0.5303], ["O", "2i", 0.4199, 0.6072, 0.7691], ["O", "2i", 0.4621, 0.1649, 0.6501], ["O", "2i", 0.4699, 0.292, 0.9348]], "relaxed_in": "r²SCAN+U (U = 3 eV on Cu)", "starting_structure": "a measured one from the Crystallography Open Database"}, "values": {"mean_charges_e": {"K": 0.89, "Na": 0.9, "Cu": 1.29, "Si": 3.33, "O": -1.64}, "charges_of_unlike_sites_e": {"O1": -1.57, "O2": -1.69, "O3": -1.7, "O4": -1.55, "O5": -1.7, "O6": -1.7, "O7": -1.7, "O8": -1.55, "O9": -1.7, "O10": -1.55}, "mean_basin_volumes_Å3": {"K": 19.6, "Na": 9.2, "Cu": 11.3, "Si": 2.8, "O": 17.2}}, "ground_state": {"method": "r²SCAN+U", "program": "our DFT code", "energy_above_hull_meV_per_atom": 0, "magnetic_order": "ferromagnetic", "kind_of_order_is_decided_in_this_method": false}, "notes_on_the_results": {"notes": ["The remaining notes are on the crystal's structure and ground state.", "The magnetic order is undecided, since the lowest states are too close to rank with confidence.", "The gap depends on the order: in r²SCAN+U and on the same k-points, another state, with opposed spins and no net moment, has a gap that is 0.05 eV wider."]}, "run_times": {"this_property": ["Our DFT code, r²SCAN+U single point with Bader charges (34 atoms, 100 k-points, spin-polarised): 1.7 min on 16 vCPUs (AMD EPYC)."]}}